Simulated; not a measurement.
{"formula": "AgNTe2", "space_group": "Cmmm", "property": "Bader charges", "method": {"name": "r²SCAN+rVV10, with Bader's analysis of the density", "program": "our DFT code", "known_error": "In our tests on over 100 crystals, our DFT code's and VASP's mean charges of an element differed by 0.01 e in the median, and by about 0.3 e at most, in perchlorates, where our DFT code's match a calculation with all the electrons."}, "notes": ["A Bader charge is not an oxidation state: in a salt it's usually smaller, and in an alloy it also counts how the atoms share the space.", "Our own script averages the atoms' charges, and gives any maximum of the density on a bond between two like atoms of a non-metal or metalloid to those atoms.", "Electrons between the atoms, as in an electride, count as an atom's unless the density has a maximum there.", "The values leave out spin–orbit coupling."], "values": {"mean_charges_e": {"Ag": 0.15, "N": -0.03, "Te": -0.06}, "mean_basin_volumes_Å3": {"Ag": 19.6, "N": 18.9, "Te": 36.8}}, "structure": {"cell": {"a": 6.016, "b": 7.863, "c": 10.282}, "sites": [["Ag", "4g", 0.2495, 0, 0], ["N", "4h", 0.409, 0, 0.5], ["Te", "8m", 0.25, 0.25, 0.1917]], "relaxed_in": "r²SCAN+rVV10", "starting_structure": "a calculated one from the Alexandria database"}, "ground_state": {"method": "r²SCAN+rVV10", "program": "our DFT code", "energy_above_hull_meV_per_atom": 105, "magnetic_order": "none"}, "notes_on_the_results": {"notes": ["The basins leave out 8% of the cell, where the density is under 0.001 electrons per bohr³.", "The remaining notes are on the crystal's structure and ground state.", "The crystal's relaxation began in space group P-1 with 8 atoms in the primitive cell, and ended within 0.03 Å of the higher symmetry of space group Cmmm."]}, "run_times": {"this_property": ["Our DFT code, r²SCAN+rVV10 single point with Bader charges (8 atoms, 384 k-points): 20 s on 16 vCPUs (AMD EPYC)."]}}